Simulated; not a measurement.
{"formula": "C18H11F", "space_group": "P2_1", "property": "spin–orbit splittings at the band edges", "method": {"name": "r²SCAN with spin–orbit coupling", "program": "dft", "known_error": "In our tests on 11 semiconductors with no atom heavier than tellurium, r²SCAN's split-off energies were typically 5% under the measured ones (in Carrier and Wei, arXiv:cond-mat/0403409), while its gaps are usually too narrow, and its spin splittings have had only one test against measurement (Sakano et al., arXiv:1205.3005)."}, "notes": ["The bands, and so the gap, were made self-consistent with spin–orbit coupling, with no atom moved.", "Coordinates of k are in the reciprocal axes of the conventional cell."], "caution": "The crystal's structure or ground state is in some doubt; see the notes after the results.", "structure": {"cell": {"a": 7.322, "b": 5.838, "c": 14.363, "beta": 98.25}, "sites": [["C", "2a", 0.0092, 0, 0.2357], ["C", "2a", 0.0748, 0.4458, 0.8403], ["C", "2a", 0.0967, 0.8952, 0.4032], ["C", "2a", 0.0977, 0.0478, 0.3267], ["C", "2a", 0.1711, 0.3772, 0.928], ["C", "2a", 0.1767, 0.5193, 0.0074], ["C", "2a", 0.189, 0.9989, 0.4839], ["C", "2a", 0.1933, 0.2497, 0.359], ["C", "2a", 0.2121, 0.902, 0.5734], ["C", "2a", 0.2521, 0.2267, 0.4556], ["C", "2a", 0.2652, 0.4493, 0.0946], ["C", "2a", 0.2585, 0.1621, 0.9382], ["C", "2a", 0.2997, 0.9927, 0.6575], ["C", "2a", 0.3495, 0.2362, 0.1015], ["C", "2a", 0.3486, 0.0916, 0.025], ["C", "2a", 0.3517, 0.3883, 0.5131], ["C", "2a", 0.3877, 0.204, 0.673], ["C", "2a", 0.4119, 0.378, 0.6095], ["H", "2a", 0.0327, 0.7281, 0.3994], ["H", "2a", 0.1092, 0.6845, 1], ["H", "2a", 0.1524, 0.7328, 0.5776], ["H", "2a", 0.2164, 0.3973, 0.3168], ["H", "2a", 0.253, 0.0501, 0.8777], ["H", "2a", 0.2681, 0.5573, 0.1562], ["H", "2a", 0.2994, 0.8839, 0.7188], ["H", "2a", 0.3861, 0.5439, 0.4779], ["H", "2a", 0.4171, 0.927, 0.034], ["H", "2a", 0.4458, 0.2399, 0.7455], ["H", "2a", 0.488, 0.5265, 0.6393], ["F", "2a", 0.4366, 0.1662, 0.1856]], "relaxed_in": "r²SCAN+rVV10", "starting_structure": "a measured one from the Crystallography Open Database"}, "values": {"r²SCAN_gap_without_the_coupling_eV": 1.76, "r²SCAN_gap_with_the_coupling_eV": 1.77, "valence_top_at": "near k = (0, 0.25, 0.5)", "conduction_bottom_at": "near k = (0.5, 0.5, −0.46)", "valence_spin_splitting_meV": 0, "conduction_spin_splitting_meV": 0}, "ground_state": {"method": "r²SCAN+rVV10", "program": "dft", "energy_above_hull_meV_per_atom": 279, "magnetic_order": "none"}, "notes_on_the_results": {"notes": ["Without the coupling, neither edge is a threefold level that lies clear of the other bands, so no split-off energy is given.", "Spins at the valence edge: the band's two branches lie within 1 meV of each other. The edge is a valley away from the k-points at which time reversal makes them meet, so it has no linear coefficient.", "Spins at the conduction edge: the band's two branches lie within 1 meV of each other. At the zone-boundary point k = (0.5, 0.5, −0.5) the level is fourfold, or nearly, so no one linear coefficient describes it.", "The remaining notes are on the crystal's structure and ground state.", "Its volume ends 6% smaller than in the measured structure from which it began. The calculation leaves out thermal and zero-point expansion.", "In our tests on crystals of molecules, so narrow a gap in r²SCAN+rVV10 was typically 25 to 40% narrower than HSE06's, which may itself be too narrow."]}, "run_times": {"this_property": ["r²SCAN single point, 2 runs (60 atoms): 7 s (18 k-points) and 34 s (64 k-points) on 16 vCPUs (Intel Xeon).", "r²SCAN single point with band energies, 4 runs (60 atoms, 18 k-points): from 23 s (bands at 21 k-points) to 99 s (bands at 89 k-points) on 16 vCPUs (Intel Xeon), summing to 3.9 min.", "r²SCAN+SOC single point with band energies (60 atoms, 18 k-points, with a search for the band edges over many further k-points): 2.2 min on 16 vCPUs (Intel Xeon).", "Together these used 1.8 vCPU-hours."]}}